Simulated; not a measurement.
{"formula": "Co2PdPt4Cu", "space_group": "P4mm", "property": "orbital make-up of the electronic states", "method": {"name": "r²SCAN, with Löwdin's projections of the states", "program": "our DFT code", "known_error": "In our tests on 61 crystals, our DFT code and VASP agreed within 0.05 eV on a centre and 1 point on a share nine times in ten, but another choice of orbitals often changes a share by 10 to 60% of itself, and typically moves a centre by 0.1 eV, or by 0.3 for an early metal's d and 0.7 for a metal's p."}, "notes": ["Our DFT code projects the states on free atoms' orbitals, made orthogonal by Löwdin's method, and our own script averages over energy, so counts and shares are approximate.", "A shell's centre is the mean energy of the middle 80% of its filled states, over all its element's atoms, and its marks are the means around their 10% and 90% points. Its count includes its share of the bonds, so a formally empty shell has one too.", "Energies are from the Fermi level, and states are counted down to −12 eV. A shell may have gaps between its marks, so its centre is a mean and needn't be a level. Weight in a distant band can pull a mark far out, and the centre too.", "Densities of states are of both spins, and are converged to about 5%, except beside narrow peaks and in dips. Those at the Fermi level are averaged over about 0.1 eV, so beside a steep edge they take in its tail.", "The rest of the states lies in shells that aren't named, such as most elements' outer s, or in no orbital, as between the atoms. Most metals' empty p shells aren't projected on, so their neighbours' counts and shares take in part of that weight.", "These states are calculated without spin–orbit coupling, which would split Pt 5d.", "The remaining notes are on the crystal's structure and ground state.", "r²SCAN puts the magnetic metals Cr, Fe and Co too low in energy beside many of their compounds, so one that has been made can seem unstable, most of all where that element is among its competing phases.", "r²SCAN can give a metal moments that are too large, or that the real one lacks, and can choose the wrong order."], "caution": "The crystal's structure or ground state is in some doubt; see the notes after the results.", "values": {"filled_shells": {"Co 3d": {"electrons_per_atom": 7.6, "centre_eV": -2.8, "lower_mark_eV": -5.2, "upper_mark_eV": -0.6}, "Pd 4d": {"electrons_per_atom": 9.3, "centre_eV": -2.7, "lower_mark_eV": -5.2, "upper_mark_eV": -0.6}, "Pt 5d": {"electrons_per_atom": 9.0, "centre_eV": -3.44, "lower_mark_eV": -5.8, "upper_mark_eV": -0.9}, "Cu 3d": {"electrons_per_atom": 9.7, "centre_eV": -2.44, "lower_mark_eV": -4.4, "upper_mark_eV": -1.0}}, "states_at_the_fermi_level_per_eV_per_atom": 0.85, "mean_states_per_eV_per_atom_in_ranges_from_the_fermi_level": {"−1.5 to 0 eV": 1.38, "−0.3 to 0 eV": 1.08, "0 to 0.3 eV": 0.72, "0 to 1.5 eV": 0.67}, "shares_at_the_fermi_level_percent": {"Pt 5d": 35, "Co 3d": 34, "Pd 4d": 14, "Cu 3d": 5, "the rest": 12}, "states_at_the_fermi_level_per_eV_per_atom_of_its_element": {"Co 3d": 1.17, "Pd 4d": 0.94, "Pt 5d": 0.6, "Cu 3d": 0.31}}, "structure": {"cell": {"a": 2.711, "c": 15.037}, "sites": [["Co", "1a", 0, 0, 0], ["Co", "1a", 0, 0, 0.2458], ["Pd", "1a", 0, 0, 0.5017], ["Pt", "1b", 0.5, 0.5, 0.1228], ["Pt", "1b", 0.5, 0.5, 0.3639], ["Pt", "1b", 0.5, 0.5, 0.6378], ["Pt", "1b", 0.5, 0.5, 0.8813], ["Cu", "1a", 0, 0, 0.758]], "relaxed_in": "r²SCAN", "starting_structure": "a calculated one, made by putting other elements into a structure from the Materials Project or the Crystallography Open Database and relaxing it with the learned potential PET-OMat"}, "ground_state": {"method": "r²SCAN", "program": "our DFT code", "energy_above_hull_meV_per_atom": 19, "magnetic_order": "ferromagnetic", "kind_of_order_is_decided_in_this_method": false}, "notes_on_the_results": {"notes": ["Within 1.5 eV of the Fermi level the density of states, per eV and atom and averaged over about 0.1 eV, is highest (1.68) at −1.35 eV. Within 1.5 eV of the Fermi level it is lowest (0.34) at the upper end of that range.", "The remaining notes are on the crystal's structure and ground state.", "The magnetic order is undecided, since the lowest states are too close to rank with confidence."]}, "run_times": {"this_property": ["Our DFT code, r²SCAN single point with density of states (8 atoms, 507 k-points, 2,880-point k-mesh for the density of states, spin-polarised): 68 s on 16 vCPUs (AMD EPYC)."]}}